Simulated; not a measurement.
{"material": "amorphous Al₆₂Hf₃₈ oxynitride with 12% N", "family": "amorphous high-κ oxides", "design": {"base": "Hf", "second": "Al", "second_percent": 62, "third": null, "third_percent": 0, "fourth": null, "fourth_percent": 0, "nitrogen": 12}, "nominal_atomic_percent": {"Al": 23.9, "Hf": 14.65, "N": 7.37, "O": 54.08}, "method": "One cell of this glass, which learned potentials quenched from the melt and DFT then relaxed. One cell's values scatter about the glass's. Springs kept the hot anions from pairing. So fast a quench leaves more disorder than a real glass has, and the composition may really crystallise or unmix. VASP then calculated the cells in r²SCAN+rVV10 at one k-point, without spin. A cell counts as relaxed if no force is over 0.15 eV/Å. A learned potential proposes how the ions follow a strain or a field, and directions in which it slides are pinned. That can leave one cell's modulus a fifth too high. The moduli are Voigt's averages, an upper bound. Neighbours are counted within 1.32 times the cation's usual distance to its three nearest anions, and their means are over the cations. The mean bond length averages each kind of bond's median. The formation energy is from the elements' crystals and molecules, whose runs had their own cutoff and k-meshes, with no correction. The electrons' responses are plain r²SCAN's. The spectrum is of independent electrons on a finer mesh, with the empty bands raised by HSE06's shift. Tauc's line is fitted where α is 30,000 to 200,000 per cm, and no gap is given where it ends well below the cells' lowest transitions. The index is at 633 nm, from ε∞ in a finite field, with that spectrum's dispersion.", "check_against_measurements": {"summary": "Against measurements on dense films and bulk glasses of oxides and oxynitrides, this method's mean error, and its root-mean-square error in a change, were: density 1% low and 5% (45 cases); Young's modulus 18% low and 21% (29 cases); index 1% high and 3% (34 cases); dielectric constant κ 3% low and 37% (76 cases); Tauc gap 13% low and 23% (31 cases, and 1 with no value). Over amorphous materials of all sorts, they were 1% high and 2% for 50 bond lengths, and 1% high and 13% for 53 coordination numbers. No formation energy or thermal conductivity was compared.", "properties": {"density": {"bar": "met", "least_change_taken_as_resolved": "12%"}, "Young's modulus": {"bar": "missed, with an error in a change of 21% (23% among films), against a bar of 11% and 64% for predicting no change", "least_change_taken_as_resolved": "26%"}, "refractive index": {"bar": "missed, with an error in a change of 4.1% among films, against a bar of 3.5% and 19% for predicting no change", "least_change_taken_as_resolved": "7%"}, "dielectric constant κ": {"bar": "missed, with an error in a change of 37% (45% among films), against a bar of 15% and 90% for predicting no change", "least_change_taken_as_resolved": "57%"}, "Tauc gap": {"bar": "missed, with an error in a change of 23%, against a bar of 9% and 39% for predicting no change", "least_change_taken_as_resolved": "26%"}, "mean bond length": {"bar": "missed, with an error in a change of 2.7% among films, against a bar of 2% and 22% for predicting no change", "least_change_taken_as_resolved": "4%"}, "mean coordination number": {"bar": "missed, with an error in a change of 13% (15% among films), against a bar of 10% and 69% for predicting no change", "least_change_taken_as_resolved": "17%"}}}, "atoms_in_the_cell": {"Al": 23, "Hf": 14, "N": 7, "O": 52}, "density_g_per_cm3": 6.12, "youngs_modulus_gpa": 159.819, "mean_coordination": 5.324, "mean_bond_length_angstrom": 1.958, "formation_energy_ev_per_atom": -3.145, "static_dielectric_constant": 13.5, "refractive_index": 1.94, "tauc_gap_ev": 4.481, "bulk_modulus_gpa": 135.376, "shear_modulus_gpa": 61.316, "electronic_dielectric_constant": 3.659, "hse06_gap_between_levels_at_gamma_ev": 4.525, "failures": [], "structure_from_the_learned_potential": {"cubic_cell_side_angstrom": 10.327, "positions_angstrom": {"Al": [[6.144, 9.758, 9.735], [0.803, 9.167, 2.042], [8.185, 6.14, 2.982], [3.482, 5.879, 2.005], [6.423, 6.736, 5.725], [8.123, 1.388, 5.798], [6.646, 0.854, 1.701], [0.111, 7.68, 4.19], [2.902, 2.046, 5.928], [8.389, 3.128, 3.433], [8.443, 8.375, 1.41], [6.482, 7.48, 8.535], [3.468, 7.889, 0.057], [5.354, 0.453, 4.404], [5.765, 7.917, 1.471], [5.992, 4.691, 8.381], [8.376, 9.992, 3.923], [0.487, 10.155, 9.864], [0.961, 4.062, 7.336], [0.694, 4.748, 3.828], [3.398, 4.746, 9.516], [0.557, 1.767, 3.579], [1.456, 0.765, 7.729]], "Hf": [[3.819, 5.933, 6.339], [4.945, 1.789, 8.981], [9.163, 5.923, 6.418], [1.103, 2.82, 0.192], [3.587, 3.262, 3.232], [8.871, 9.056, 7.309], [9.098, 5.493, 9.797], [5.687, 3.116, 5.924], [3.638, 8.262, 4.042], [6.342, 3.564, 1.278], [4.046, 9.107, 7.1], [3.136, 0.597, 1.496], [1.324, 7.595, 7.482], [8.246, 2.221, 9.078]], "N": [[6.723, 1.367, 10.106], [5.345, 8.01, 9.994], [4.082, 7.589, 2.093], [2.542, 2.576, 1.59], [10.155, 7.674, 5.954], [2.773, 7.751, 5.95], [0.416, 9.584, 8.101]], "O": [[5.215, 2.026, 2.134], [5.292, 7.462, 7.138], [2.321, 5.056, 3.132], [4.891, 9.339, 5.27], [4.142, 2.5, 7.223], [4.346, 5.371, 8.226], [6.975, 9.466, 1.09], [3.899, 4.204, 5.241], [4.37, 1.936, 4.671], [7.658, 7.318, 6.96], [2.995, 6.054, 0.287], [7.563, 4.543, 2.647], [9.876, 1.479, 10.054], [0.112, 4.466, 0.458], [7.546, 8.957, 8.85], [6.107, 5.083, 6.515], [8.83, 6.706, 1.024], [7.783, 3.1, 5.112], [7.112, 7.479, 2.503], [2.118, 9.17, 0.758], [4.492, 0.332, 0.123], [7.863, 6.204, 4.781], [4.753, 4.638, 2.188], [6.773, 0.084, 3.358], [9.859, 6.811, 8.361], [2.746, 0.337, 6.591], [2.061, 3.735, 9.035], [1.557, 8.263, 3.388], [1.913, 1.007, 9.478], [2.902, 8.235, 8.668], [9.579, 4.26, 7.967], [9.319, 1.169, 4.273], [4.936, 3.746, 9.927], [6.513, 3.003, 7.928], [5.32, 10.308, 8.138], [6.366, 1.208, 5.739], [10.146, 3.344, 3.152], [9.892, 9.193, 0.719], [4.939, 6.736, 4.692], [1.337, 2.364, 6.937], [10.006, 6.152, 3.398], [1.929, 5.607, 7.305], [9.371, 8.789, 3.098], [3.949, 10.178, 3.153], [1.038, 0.538, 2.424], [7.764, 2.152, 2.118], [7.072, 5.893, 9.04], [7.821, 3.877, 10.202], [8.183, 9.756, 5.601], [0.305, 4.673, 5.579], [8.694, 1.116, 7.432], [1.96, 2.39, 4.403]]}}, "structure_relaxed_by_dft": {"cubic_cell_side_angstrom": 10.319, "positions_angstrom": {"Al": [[6.139, 9.762, 9.729], [0.781, 9.147, 2.039], [8.186, 6.143, 2.975], [3.48, 5.883, 2.005], [6.415, 6.723, 5.717], [8.129, 1.384, 5.785], [6.626, 0.86, 1.696], [0.118, 7.675, 4.196], [2.905, 2.051, 5.918], [8.385, 3.129, 3.424], [8.429, 8.369, 1.399], [6.478, 7.479, 8.528], [3.463, 7.882, 0.059], [5.35, 0.449, 4.412], [5.757, 7.931, 1.468], [5.988, 4.678, 8.383], [8.365, 9.981, 3.908], [0.501, 10.131, 9.86], [0.955, 4.059, 7.333], [0.698, 4.748, 3.822], [3.388, 4.742, 9.502], [0.561, 1.767, 3.557], [1.462, 0.767, 7.721]], "Hf": [[3.812, 5.922, 6.336], [4.922, 1.793, 8.987], [9.136, 5.904, 6.422], [1.096, 2.806, 0.198], [3.608, 3.255, 3.219], [8.864, 9.052, 7.296], [9.084, 5.487, 9.795], [5.69, 3.108, 5.928], [3.637, 8.258, 4.043], [6.344, 3.57, 1.279], [4.044, 9.099, 7.111], [3.116, 0.575, 1.502], [1.314, 7.584, 7.481], [8.243, 2.22, 9.066]], "N": [[6.715, 1.371, 10.093], [5.34, 8.008, 9.979], [4.068, 7.603, 2.074], [2.545, 2.564, 1.585], [10.134, 7.666, 5.961], [2.758, 7.739, 5.947], [0.422, 9.578, 8.089]], "O": [[5.209, 2.047, 2.154], [5.279, 7.447, 7.134], [2.329, 5.055, 3.135], [4.888, 9.328, 5.281], [4.14, 2.502, 7.223], [4.347, 5.353, 8.216], [6.969, 9.462, 1.087], [3.903, 4.195, 5.234], [4.373, 1.934, 4.675], [7.642, 7.315, 6.953], [2.989, 6.048, 0.283], [7.562, 4.544, 2.643], [9.865, 1.464, 10.043], [0.113, 4.46, 0.457], [7.534, 8.959, 8.839], [6.114, 5.074, 6.512], [8.827, 6.694, 1.033], [7.784, 3.101, 5.107], [7.103, 7.476, 2.493], [2.091, 9.154, 0.741], [4.509, 0.328, 0.155], [7.855, 6.2, 4.773], [4.759, 4.649, 2.177], [6.757, 0.087, 3.352], [9.835, 6.798, 8.35], [2.754, 0.341, 6.585], [2.057, 3.723, 9.032], [1.558, 8.266, 3.385], [1.927, 1.006, 9.476], [2.899, 8.234, 8.662], [9.559, 4.244, 7.965], [9.317, 1.166, 4.257], [4.938, 3.75, 9.925], [6.506, 2.993, 7.927], [5.308, 10.315, 8.134], [6.369, 1.206, 5.739], [10.143, 3.344, 3.146], [9.871, 9.178, 0.706], [4.929, 6.733, 4.689], [1.344, 2.368, 6.932], [10.001, 6.152, 3.397], [1.927, 5.595, 7.32], [9.367, 8.783, 3.087], [3.951, 10.175, 3.159], [1.025, 0.533, 2.397], [7.758, 2.15, 2.114], [7.072, 5.887, 9.028], [7.816, 3.874, 10.195], [8.177, 9.749, 5.587], [0.307, 4.676, 5.575], [8.694, 1.113, 7.423], [1.966, 2.377, 4.388]]}}, "run_times": ["melt and quench on the learned potential PET-MAD-S 1.6 (with VASP's single points, to correct its pressure), 6 runs (96 to 101 atoms): 5,642 to 6,851 s each on 4 vCPUs (AMD EPYC).", "r²SCAN+rVV10 relaxation in VASP, 6 runs (96 to 101 atoms): 237 to 784 s each on 16 vCPUs (AMD EPYC, Intel Xeon).", "r²SCAN response to a field in VASP, 4 runs (96 to 101 atoms): 1,113 to 1,369 s each on 16 vCPUs (AMD EPYC).", "r²SCAN+rVV10 force constants in VASP, 4 runs (96 to 101 atoms): 445 to 787 s each on 16 vCPUs (AMD EPYC, Intel Xeon).", "r²SCAN+rVV10 elastic constants in VASP, 6 runs (96 to 101 atoms): 666 to 999 s each on 16 vCPUs (AMD EPYC, Intel Xeon).", "HSE06 levels in VASP, 4 runs (96 to 101 atoms): 97 to 173 s each on 16 vCPUs (AMD EPYC, Intel Xeon).", "r²SCAN optical spectrum in VASP, 4 runs (96 to 101 atoms): 537 to 789 s each on 16 vCPUs (AMD EPYC, Intel Xeon)."]}